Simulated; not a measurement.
{"material": "amorphous SiO₂/largely crystalline HfO₂ with an oxide layer of 50% B and 50% In", "family": "dipole layers between amorphous silica and largely crystalline hafnia", "design": {"dopant": "B", "codopant": "In", "share": 50}, "added_cations_1e14_per_cm2": {"B": 3.63, "In": 3.63}, "method": "Learned potentials made this structure. NEP89 quenched the two films, and PET-MAD relaxed them, and then, with every mass set to 25 u, melted the middle of the stack at 5000 K, held it at 3200 K for 4.5 ps, cooled it to 1400 K in 9 ps and then to 100 K, and relaxed it. r²SCAN at 500 eV (PAW, Γ point, dipole correction) then relaxed it for up to 12 steps, towards 0.12 eV/Å. Atoms tagged 0 stayed where the potentials put them, and those tagged 2 moved as one body. The undoped stacks' and crystalline oxides' values were calculated beforehand in the DFT code, with the same PAW files. A threshold shift is the vacuum step of a blank, which is the same stack with a layer of HfO₂, less this stack's.", "check_against_measurements": "This method missed its check: for six elements, differences between mean shifts were 0.32 V off, where 0.25 was allowed and predicting no change gives 0.44. That supports a large change's direction, and not its size. The other quantities are unchecked. No measured shift was compared for B. No measured shift was compared for In.", "limits": "There is no silicon channel, gate metal or fixed charge, and the layer was put at the interface by hand. The potentials have no explicit long-range electrostatics. PET-MAD's energies favour large dipoles more than r²SCAN's do, so it probably exaggerates differences between layers. The slab's free faces can set its gap. The melt's height is fixed by an assumed volume for each oxide, which the added thickness mostly repeats.", "note": "This is one small glass. Its step scatters from glass to glass by 0.6 to 1.2 V, depending on the layer, so only the mean of many is a prediction. A state's shares are as the DFT code divides it among the atoms, and another division would give other shares.", "zero_of_the_shifts": "The blank only adds HfO₂ to HfO₂, which should shift nothing, yet its vacuum step lies 0.26 ± 0.05 V from that of the stack with no layer, for an unknown cause. So the zero of these shifts is unsure by about that much, and those from the blank were mostly more negative than the measured ones. This layer's mean shift is negative from the blank and positive from the stack with no layer, so the calculation doesn't show which way it moves a threshold.", "threshold_shift_of_all_cells_V": {"mean": -0.071, "standard_error": 0.074, "cells": 126, "mean_from_the_stack_with_no_layer": 0.189}, "r2SCAN": {"vacuum_step_hafnia_less_silica_eV": -1.081, "slab_gap_eV": 3.73, "highest_filled_state_shares": {"O": 0.96, "Si": 0.0, "Hf": 0.04, "In": 0.0, "B": 0.0}, "lowest_empty_state_shares": {"O": 0.57, "Si": 0.06, "Hf": 0.07, "In": 0.3, "B": 0.01}, "threshold_shift_V": -0.709, "largest_force_left_eV_per_angstrom": 0.104, "dopants": {"B": {"effective_coordination_number": 2.96, "oxygen_bond_angstrom": 1.372, "share_of_its_oxygens_on_Si": 0.33, "share_of_its_oxygens_on_Hf": 0.75}, "In": {"effective_coordination_number": 4.98, "oxygen_bond_angstrom": 2.126, "share_of_its_oxygens_on_Si": 0.53, "share_of_its_oxygens_on_Hf": 0.59}}, "Si_O_Si_bridges": 42, "oxygens_on_one_Si": 12, "O_O_bonds": 0}, "structure_from_the_learned_potentials": {"cell_angstrom": [10.5, 10.5, 29.0], "elements": "O O Si O Si O Si O O O O Si O Si O O Si O O O O O O Si O O O O Si O O O Si Si Si O O Si O O Si O Si O O Si Si O O Si O Si Si O Si Si O O O O O O O O O O O Si O O Si Si Hf O O Hf O Hf Hf O O O O O O Hf O Hf O O O O O Hf Hf O Hf Hf O O Hf Hf O O Hf Hf Hf O O Hf O Hf O O O O O O Hf Hf O O O Hf O Hf O O O O O O O O O O O O Hf O O O Hf Hf O O O In O B B In B O O In In B O O O O O O", "tags": "11100011000100101010111111001111011110100100110001010000101110011011010122222211221222221121222212211121121121211122221212121121112111112112112111111111111111111111", "positions_angstrom": [[8.101, 3.552, 10.28], [2.815, 5.224, 10.102], [1.342, 5.746, 10.515], [10.055, 2.446, 9.062], [4.059, 4.326, 6.112], [10.076, 6.903, 7.904], [4.821, 7.935, 13.02], [9.963, 2.894, 11.847], [9.13, 8.247, 6.025], [6.52, 6.773, 7.867], [8.006, 0.011, 5.957], [5.166, 9.541, 10.685], [5.602, 4.932, 6.046], [1.937, 6.441, 5.804], [1.244, 7.238, 9.833], [5.473, 0.71, 6.694], [7.421, 6.845, 11.395], [7.048, 4.171, 8.099], [8.797, 6.613, 12.21], [9.766, 10.467, 7.81], [8.756, 0.55, 10.315], [5.372, 8.257, 9.722], [4.536, 0.369, 10.028], [3.132, 1.145, 9.598], [5.178, 3.917, 9.733], [1.042, 6.167, 12.066], [3.003, 5.303, 5.266], [2.064, 6.485, 7.429], [9.758, 1.901, 13.109], [8.453, 0.928, 12.847], [2.963, 2.746, 9.849], [6.192, 7.297, 12.411], [3.913, 1.186, 6.538], [10.291, 7.145, 12.638], [6.768, 4.263, 9.7], [6.632, 9.877, 11.351], [2.596, 4.586, 16.094], [9.46, 9.825, 6.32], [6.782, 5.588, 10.63], [7.665, 1.368, 8.152], [1.809, 9.397, 6.061], [7.872, 7.776, 10.105], [6.841, 5.403, 7.043], [6.835, 9.361, 8.07], [0.549, 0.906, 13.142], [9.716, 3.427, 10.337], [6.793, 7.977, 8.926], [0.389, 10.054, 5.536], [3.007, 0.001, 5.829], [5.612, 2.004, 12.834], [3.948, 2.685, 5.82], [3.633, 4.095, 9.233], [1.074, 7.456, 8.264], [0.328, 6.162, 5.499], [9.141, 1.09, 8.826], [9.542, 6.713, 6.377], [1.377, 9.205, 16.611], [3.537, 4.511, 7.592], [6.522, 1.878, 11.506], [4.067, 2.293, 12.408], [0.138, 4.743, 10.083], [3.166, 1.264, 7.984], [1.465, 8.93, 7.624], [2.249, 9.506, 14.088], [4.163, 8.937, 11.867], [2.218, 7.992, 5.299], [2.763, 1.863, 14.668], [7.63, 0.664, 11.468], [8.254, 5.712, 6.264], [1.968, 0.316, 10.328], [6.946, 0.243, 7.2], [3.111, 2.975, 13.54], [9.872, 8.817, 23.297], [2.868, 2.32, 21.728], [8.117, 4.724, 23.723], [8.12, 0.91, 22.208], [9.866, 2.322, 21.725], [4.619, 0.91, 22.211], [3.016, 2.382, 19.65], [6.641, 7.724, 17.639], [2.868, 7.568, 21.712], [1.12, 9.962, 23.729], [6.029, 5.193, 15.092], [8.123, 9.966, 23.729], [9.87, 5.041, 21.909], [6.37, 8.819, 23.301], [6.368, 10.295, 21.919], [1.121, 6.156, 22.191], [8.41, 4.527, 16.855], [1.874, 6.876, 15.847], [4.616, 9.966, 23.734], [9.204, 0.576, 19.191], [9.875, 7.568, 21.709], [2.87, 3.573, 23.31], [6.369, 3.577, 23.305], [8.117, 2.28, 23.681], [4.678, 10.453, 18.379], [9.868, 3.574, 23.307], [9.871, 10.295, 21.913], [1.861, 3.864, 13.109], [7.053, 5.847, 16.612], [9.577, 2.965, 16.614], [4.621, 2.278, 23.685], [4.522, 1.193, 20.1], [6.208, 7.27, 19.522], [1.12, 0.909, 22.207], [0.596, 10.411, 18.523], [9.527, 8.766, 17.97], [1.119, 7.52, 23.667], [1.841, 5.563, 17.666], [1.12, 4.718, 23.725], [10.413, 7.716, 16.051], [0.0, 6.434, 17.659], [3.12, 7.084, 18.043], [6.37, 5.042, 21.903], [8.122, 7.526, 23.663], [6.365, 2.321, 21.724], [2.871, 5.038, 21.911], [2.792, 8.121, 19.667], [8.12, 6.159, 22.189], [0.589, 1.269, 16.818], [4.621, 4.722, 23.725], [3.461, 4.371, 18.902], [2.869, 8.817, 23.299], [1.332, 1.344, 19.833], [10.011, 7.355, 19.472], [1.115, 2.275, 23.682], [4.864, 8.792, 19.614], [1.235, 6.324, 19.945], [8.313, 7.249, 15.905], [6.372, 7.571, 21.71], [2.741, 9.924, 18.785], [0.821, 8.86, 19.827], [0.708, 3.712, 17.617], [3.631, 1.752, 17.824], [9.505, 9.478, 15.456], [4.623, 7.525, 23.663], [6.819, 10.19, 15.38], [7.845, 9.14, 16.678], [2.869, 10.293, 21.916], [0.058, 8.636, 12.173], [4.326, 9.621, 16.647], [4.62, 6.157, 22.19], [3.119, 8.524, 15.575], [7.022, 10.437, 18.266], [4.132, 4.198, 14.1], [6.22, 3.189, 13.788], [1.65, 9.894, 12.083], [0.033, 6.81, 14.203], [5.478, 4.212, 14.339], [5.876, 10.1, 14.462], [2.142, 5.599, 14.161], [8.152, 0.799, 18.365], [5.688, 5.41, 18.302], [5.532, 0.599, 13.619], [0.72, 0.154, 15.062], [2.316, 2.605, 16.507], [4.527, 5.243, 19.025], [8.252, 1.756, 17.393], [5.183, 8.872, 14.319], [4.525, 6.172, 20.092], [8.115, 6.666, 19.948], [3.664, 7.085, 13.773], [9.692, 2.544, 14.617]]}, "structure_after_r2SCAN": {"cell_angstrom": [10.5, 10.5, 29.0], "elements": "O O Si O Si O Si O O O O Si O Si O O Si O O O O O O Si O O O O Si O O O Si Si Si O O Si O O Si O Si O O Si Si O O Si O Si Si O Si Si O O O O O O O O O O O Si O O Si Si Hf O O Hf O Hf Hf O O O O O O Hf O Hf O O O O O Hf Hf O Hf Hf O O Hf Hf O O Hf Hf Hf O O Hf O Hf O O O O O O Hf Hf O O O Hf O Hf O O O O O O O O O O O O Hf O O O Hf Hf O O O In O B B In B O O In In B O O O O O O", "tags": "11100011000100101010111111001111011110100100110001010000101110011011010122222211221222221121222212211121121121211122221212121121112111112112112111111111111111111111", "positions_angstrom": [[8.146, 3.614, 10.277], [2.854, 5.239, 10.091], [1.386, 5.761, 10.5], [10.055, 2.446, 9.062], [4.059, 4.326, 6.112], [10.076, 6.903, 7.904], [5.004, 8.031, 13.067], [10.033, 2.914, 11.816], [9.13, 8.247, 6.025], [6.52, 6.773, 7.867], [8.006, 0.011, 5.957], [5.224, 9.572, 10.698], [5.602, 4.932, 6.046], [1.937, 6.441, 5.804], [1.269, 7.252, 9.826], [5.473, 0.71, 6.694], [7.513, 6.863, 11.383], [7.048, 4.171, 8.099], [8.9, 6.608, 12.175], [9.766, 10.467, 7.81], [8.805, 0.527, 10.304], [5.395, 8.271, 9.746], [4.587, 0.386, 10.021], [3.169, 1.145, 9.601], [5.204, 3.948, 9.741], [1.131, 6.185, 12.05], [3.003, 5.303, 5.266], [2.064, 6.485, 7.429], [9.872, 1.908, 13.075], [8.556, 0.942, 12.829], [3.004, 2.748, 9.849], [6.337, 7.356, 12.426], [3.913, 1.186, 6.538], [10.385, 7.15, 12.634], [6.793, 4.294, 9.707], [6.692, 9.899, 11.362], [2.943, 4.85, 16.087], [9.46, 9.825, 6.32], [6.806, 5.623, 10.636], [7.665, 1.368, 8.152], [1.809, 9.397, 6.061], [7.913, 7.785, 10.072], [6.841, 5.403, 7.043], [6.835, 9.361, 8.07], [0.688, 0.951, 13.08], [9.755, 3.453, 10.32], [6.793, 7.977, 8.926], [0.389, 10.054, 5.536], [3.007, 0.001, 5.829], [5.734, 2.1, 12.789], [3.948, 2.685, 5.82], [3.661, 4.101, 9.232], [1.074, 7.456, 8.264], [0.328, 6.162, 5.499], [9.141, 1.09, 8.826], [9.542, 6.713, 6.377], [1.653, 9.435, 16.643], [3.537, 4.511, 7.592], [6.616, 1.896, 11.454], [4.182, 2.394, 12.39], [0.18, 4.765, 10.061], [3.166, 1.264, 7.984], [1.465, 8.93, 7.624], [2.426, 9.551, 14.117], [4.271, 8.985, 11.919], [2.218, 7.992, 5.299], [2.876, 1.991, 14.684], [7.705, 0.672, 11.471], [8.254, 5.712, 6.264], [2.028, 0.31, 10.35], [6.946, 0.243, 7.2], [3.27, 3.089, 13.54], [10.302, 9.13, 23.183], [3.298, 2.632, 21.614], [8.547, 5.036, 23.61], [8.551, 1.222, 22.095], [10.296, 2.634, 21.612], [5.049, 1.222, 22.098], [3.429, 2.676, 19.557], [6.931, 7.969, 17.51], [3.298, 7.88, 21.598], [1.55, 10.274, 23.615], [6.265, 5.315, 14.985], [8.553, 10.278, 23.616], [10.3, 5.353, 21.795], [6.801, 9.131, 23.187], [6.799, 10.607, 21.806], [1.552, 6.468, 22.078], [8.685, 4.775, 16.654], [2.026, 7.062, 15.8], [5.047, 10.278, 23.621], [9.525, 0.802, 19.174], [10.305, 7.88, 21.595], [3.3, 3.886, 23.196], [6.799, 3.889, 23.191], [8.548, 2.592, 23.567], [5.047, 10.74, 18.282], [10.298, 3.886, 23.194], [10.301, 10.607, 21.8], [2.014, 3.992, 13.169], [7.318, 6.079, 16.448], [9.834, 3.189, 16.517], [5.051, 2.59, 23.571], [4.939, 1.494, 19.985], [6.6, 7.546, 19.403], [1.55, 1.221, 22.094], [0.954, 10.689, 18.483], [9.793, 9.008, 17.924], [1.55, 7.832, 23.554], [2.109, 5.857, 17.609], [1.55, 5.03, 23.612], [10.638, 7.944, 15.973], [0.257, 6.689, 17.607], [3.455, 7.451, 17.798], [6.8, 5.354, 21.79], [8.553, 7.838, 23.549], [6.795, 2.633, 21.611], [3.302, 5.35, 21.798], [3.183, 8.393, 19.537], [8.551, 6.471, 22.076], [0.877, 1.532, 16.811], [5.051, 5.035, 23.612], [3.825, 4.664, 18.808], [3.3, 9.129, 23.186], [1.733, 1.647, 19.74], [10.365, 7.649, 19.38], [1.546, 2.587, 23.568], [5.239, 9.053, 19.491], [1.672, 6.619, 19.788], [8.572, 7.516, 15.787], [6.802, 7.883, 21.597], [3.12, 10.22, 18.734], [1.211, 9.126, 19.733], [0.95, 4.028, 17.469], [4.003, 2.043, 17.729], [9.812, 9.751, 15.422], [5.054, 7.837, 23.549], [7.052, 10.403, 15.313], [8.143, 9.411, 16.598], [3.3, 10.605, 21.802], [0.133, 8.647, 12.17], [4.603, 9.937, 16.557], [5.05, 6.469, 22.077], [3.373, 8.677, 15.691], [7.354, 10.682, 18.203], [4.334, 4.256, 14.108], [6.416, 3.314, 13.655], [1.753, 9.868, 12.111], [0.174, 6.846, 14.197], [5.693, 4.315, 14.268], [6.06, 10.251, 14.454], [2.332, 5.76, 14.155], [8.476, 1.05, 18.355], [6.055, 5.642, 18.178], [5.623, 0.731, 13.627], [1.08, 0.422, 15.051], [2.596, 2.887, 16.51], [4.903, 5.512, 18.908], [8.546, 2.059, 17.432], [5.438, 8.986, 14.324], [4.895, 6.47, 19.949], [8.499, 6.94, 19.86], [3.894, 7.175, 13.866], [9.857, 2.597, 14.564]]}, "run_times": ["melt and quench of 2 cells with the learned potential PET-MAD, 64 runs (164 atoms): 2,041 to 6,182 s each on 4 vCPUs (AMD EPYC, Intel Xeon).", "r²SCAN relaxation, 128 runs (164 atoms): 115 to 1,090 s each on 16 vCPUs (AMD EPYC, Intel Xeon).", "HSE06 single point, 4 runs (164 atoms): 442 to 849 s each on 16 vCPUs (AMD EPYC, Intel Xeon)."]}